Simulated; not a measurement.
{"formula": "CoPd12Sn3", "space_group": "P4/mmm", "property": "electric field gradients and quadrupole couplings", "method": {"name": "r²SCAN", "program": "our DFT code", "known_error": "In our tests on 74 crystals, none a known magnet or with a U, 83 quadrupole couplings lay typically 10% from the measured ones, but small ones can be far off, and in four salts with nearly degenerate d orbitals Fe's Mössbauer splittings were mostly 1.6 to 3 times too large."}, "notes": ["The gradients are for atoms at rest. Vzz is the tensor's principal value of largest size. A coupling is the size of eQVzz/h, for the isotope's tabulated quadrupole moment Q (Stone, IAEA, INDC(NDS)-0833, 2021). A site's number counts its element's sites in the structure's order.", "Spin–orbit coupling is left out, which can move the gradients at and beside Sn. In our tests it moved some heavy elements' by next to nothing, and Bi's in Bi₂Se₃ by over half.", "The gradients are those of the magnetic state, whose order, uneven filling of the orbitals or slight distortion can give a site a gradient or an asymmetry that the structure's symmetry forbids. Where it makes a site's atoms differ, the largest is given. An NQR line leaves out the hyperfine field of that order, which would split it.", "The remaining notes are on the crystal's structure and ground state.", "r²SCAN puts the magnetic metals Cr, Fe and Co too low in energy beside many of their compounds, so one that has been made can seem unstable, most of all where that element is among its competing phases.", "r²SCAN can give a metal moments that are too large, or that the real one lacks, and can choose the wrong order."], "caution": "Some of these results are doubtful; see the notes after them.", "structure": {"cell": {"a": 3.971, "c": 15.818}, "sites": [["Co", "1a", 0, 0, 0], ["Pd", "1c", 0.5, 0.5, 0], ["Pd", "1d", 0.5, 0.5, 0.5], ["Pd", "2h", 0.5, 0.5, 0.2458], ["Pd", "4i", 0, 0.5, 0.1175], ["Pd", "4i", 0, 0.5, 0.3723], ["Sn", "1b", 0, 0, 0.5], ["Sn", "2g", 0, 0, 0.2438]], "relaxed_in": "r²SCAN", "starting_structure": "a calculated one from the Alexandria database"}, "values": {"sites": {"Co": {"Vzz_1e21_V_per_m2": -3.35, "asymmetry": 0.0, "Vzz_axis": "along c", "isotope": "59Co", "quadrupole_coupling_size_MHz": 34.0, "highest_NQR_line_MHz": 7.28}, "Pd1": {"Vzz_1e21_V_per_m2": -1.96, "asymmetry": 0.0, "isotope": "105Pd", "quadrupole_coupling_size_MHz": 31.2, "highest_NQR_line_MHz": 9.36}, "Pd2": {"Vzz_1e21_V_per_m2": -8.28, "asymmetry": 0.0, "isotope": "105Pd", "quadrupole_coupling_size_MHz": 132, "highest_NQR_line_MHz": 39.6}, "Pd3": {"Vzz_1e21_V_per_m2": -7.52, "asymmetry": 0.0, "isotope": "105Pd", "quadrupole_coupling_size_MHz": 120, "highest_NQR_line_MHz": 36.0}, "Pd4": {"Vzz_1e21_V_per_m2": -4.54, "asymmetry": 0.13, "isotope": "105Pd", "quadrupole_coupling_size_MHz": 72.5, "highest_NQR_line_MHz": 21.7}, "Pd5": {"Vzz_1e21_V_per_m2": -8.6, "asymmetry": 0.07, "isotope": "105Pd", "quadrupole_coupling_size_MHz": 137, "highest_NQR_line_MHz": 41.1}, "Sn1": {"Vzz_1e21_V_per_m2": null}, "Sn2": {"Vzz_1e21_V_per_m2": -0.44, "asymmetry": 0.0}}}, "ground_state": {"method": "r²SCAN", "program": "our DFT code", "energy_above_hull_meV_per_atom": 27, "magnetic_order": "ferromagnetic", "kind_of_order_is_decided_in_this_method": false}, "notes_on_the_results": {"notes": ["In 10²¹ V/m², Vzz comes out as −0.03 (asymmetry 0.00) at Sn1. That isn't given as a value, since it changes much with the k-points.", "By Löwdin's projections, Co's d orbitals hold 7.48 electrons, and dxy + dx²−y² − (dxz + dyz)/2 − dz² is −0.12, with z along the axis of Vzz. These counts move charge from anions to cations, so they compare only between sites with like neighbours, and to about 0.03 electron. A positive imbalance makes Vzz more positive, but uneven p orbitals, which aren't counted, often outweigh it.", "The gradient at Pd1, Pd2, Pd3, Pd4 and Pd5 is what is left of large parts that cancel. In our repeats of gradients over 0.3 × 10²¹ V/m² that passed our other checks, our DFT code's and VASP's sizes differed by over a quarter at 3 of 36 sites of Pd and 12 of 55 of Pt.", "At Pd1, Pd2, Pd3, Pd4, Pd5 and Sn2, a coarser mesh of k-points may change the gradient by up to a quarter, or by 0.04 × 10²¹ V/m² where it is small.", "The remaining notes are on the crystal's structure and ground state.", "The magnetic order is undecided, since the lowest states are too close to rank with confidence."]}, "run_times": {"this_property": ["Our DFT code, r²SCAN single point with electric field gradients, 2 runs (16 atoms, spin-polarised): 57 s (392 k-points) and 2.2 min (768 k-points) on 16 vCPUs (Intel Xeon).", "Our DFT code, r²SCAN single point (16 atoms, 1,152 k-points, spin-polarised): 2.9 min on 16 vCPUs (Intel Xeon).", "Together these used 97 vCPU-minutes."]}}